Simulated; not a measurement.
{"formula": "LaNiRhAl2", "space_group": "P4/nmm", "property": "Bader charges", "method": {"name": "r²SCAN, with Bader's analysis of the density", "program": "our DFT code", "known_error": "In our tests on over 100 crystals, our DFT code's and VASP's mean charges of an element differed by 0.01 e in the median, and by about 0.3 e at most, in perchlorates, where our DFT code's match a calculation with all the electrons."}, "notes": ["Sites are numbered by element in the order of the structure's list, and are given only where an element's atoms differ by 0.05 e or more.", "A Bader charge is not an oxidation state: in a salt it's usually smaller, and in an alloy it also counts how the atoms share the space.", "Our own script averages the atoms' charges, and gives any maximum of the density on a bond between two like atoms of a non-metal or metalloid to those atoms.", "Electrons between the atoms, as in an electride, count as an atom's unless the density has a maximum there."], "structure": {"origin_choice": 2, "cell": {"a": 4.294, "c": 9.845}, "sites": [["La", "2c", 0.25, 0.25, 0.2454], ["Ni", "2c", 0.25, 0.25, 0.6263], ["Rh", "2a", 0.75, 0.25, 0], ["Al", "2b", 0.75, 0.25, 0.5], ["Al", "2c", 0.25, 0.25, 0.8761]], "relaxed_in": "r²SCAN", "starting_structure": "a calculated one from the Open Quantum Materials Database"}, "values": {"mean_charges_e": {"La": 1.5, "Ni": -2.26, "Rh": -1.89, "Al": 1.32}, "charges_of_unlike_sites_e": {"Al1": 1.08, "Al2": 1.57}, "mean_basin_volumes_Å3": {"La": 21.2, "Ni": 25.4, "Rh": 24.2, "Al": 10.0}}, "ground_state": {"method": "r²SCAN", "program": "our DFT code", "energy_above_hull_meV_per_atom": 48, "magnetic_order": "none"}, "run_times": {"this_property": ["Our DFT code, r²SCAN single point with Bader charges (10 atoms, 486 k-points): 38 s on 4 vCPUs (AMD EPYC)."]}}